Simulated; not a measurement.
{"material": "amorphous HfO₂", "defect": "Zr in place of Hf", "method": "These results are calculated by density functional theory, in the hybrid HSE06 unless a key names another functional. The film is modelled by 6 periodic cells, with no surface, which were chosen from 12 for a low energy and a wide gap. First the learned potential PET-MAD-S 1.6 quenched them from the melt at about 70 K/ps, with springs to keep hot anions from pairing. r²SCAN then aged each by keeping whichever of over 100 local disturbances lowered it, and r²SCAN+rVV10 relaxed it to zero stress. Plain r²SCAN then relaxed its atoms once more. Each site is a random Hf atom of a cell. The film only relaxes about the defect, and isn't melted or annealed with it, so an impurity that was there during growth may be bonded otherwise. Our plane-wave PAW DFT code relaxed each charge at fixed volume and spin, first in r²SCAN (500 eV) from distorted starts and from the neighbouring charges' structures, and then in HSE06 (450 eV) from the best of those, at Γ. Spin–orbit coupling and zero-point motion are left out. Charged cells have Kumagai and Oba's correction, and vertical levels that of Gake et al., both in our own code, with the film's dielectric constants from perturbation theory in r²SCAN, at Γ in one to three of its cells.", "known_error": "In our tests, mostly on vacancies, H and main-group guests in oxides and nitrides, a site's thermodynamic level in HSE06 moved by 0.05 eV in VASP at the same structures (root mean square), by 0.2 in a cell four times as large, and by 0.2 with 60% more starts, which moved a mean of six sites by 0.1. Most hardly moved, and a few by 1 eV or more. Those starts moved HSE06's vertical levels by 0.4 eV, and formation energies in both HSE06 and r²SCAN by 0.2, apart from two sites in Si₃N₄. Where we compared them, HSE06's gaps of such cells lay from about 1.5 eV under measured ones (SiO₂ and AlN) to about 1 over (Nb₂O₅), so whether a level near an edge is in a real film's gap isn't settled.", "check_against_measurements": "In HSE06, eleven vertical levels in amorphous oxides were 0.9 eV from measured absorption, photoemission and detrapping energies (root mean square), which misses our bar of 0.6, though an absorption also has the attraction that these leave out. The error in a change was 1.2 eV, against 2.1 for predicting none. HSE06's thermodynamic levels in two silicate glasses failed against redox potentials in melts: under 80% of pairs were in order, and changes were worse than predicting none. A melt compensates each charge and these cells don't, and the errors follow the defect's charge, by about 1 eV for each unit.", "definitions": "A level is the Fermi level at which two relaxed charges are equal in energy, whatever barrier lies between them. A vertical level keeps the atoms of its first charge, and has no attraction between electron and hole. Each method's edges are its own highest filled and lowest empty levels of the same cell with nothing added. They can be tail states, and they and the film's own traps can lie on the miscoordinated atoms that a fast quench leaves. U is the level at which a charge gains an electron less that at which it loses one. It is given only at sites where every carrier is on or beside the defect, and the spin on the Zr changes in both steps with no bond between anions made or broken, so its mean needn't be the difference of the mean levels. A carrier counts as spread if under about half of it lies in a sphere of 15 atoms' volume. So small a cell can't hold a shallow, hydrogen-like state. A state with no unpaired electron is spin-restricted. Each method has its own state of each charge, which is the lowest that it found, except that one with a spread carrier has to be 0.7 eV lower to count, and one with a carrier trapped elsewhere 0.5 eV. Charges that weren't tried can be lower, as the film itself can trap further carriers. A bond is any contact within 0.45 Å of the covalent radii's sum that no third atom bridges at over 80°. Formation energies have the Fermi level at the method's own valence edge, and exchange atoms with ω-Zr and hcp Hf. They leave out what the glass itself gained, where undoing the defect shows a gain. If the Zr held all the change, its formal valence would be the charge plus 4. An atom's spin or share is that in its Voronoi cell.", "charges_tried": ["+1", "0", "−1"], "site": "4 of 6", "place_angstrom": [8.58, 8.11, 4.08], "bonds_of_the_Hf_that_was_there_in_r2scan": "O at 2.03, O at 2.04, O at 2.05, O at 2.10, O at 2.11, O at 2.25 Å", "the_host_cells_atoms_by_number_of_bonds_in_r2scan": {"Hf": {"5": 1, "6": 12, "7": 23}, "O": {"2": 1, "3": 48, "4": 23}}, "structure_before_relaxing_made_from_the_r2scan_host": {"lattice_angstrom": [[10.731, 0.354, -0.204], [0.352, 11.184, -0.263], [-0.196, -0.263, 11.079]], "positions_angstrom": {"Hf1": [8.15, 4.39, 10.36], "Hf2": [6.52, 8.17, 0.96], "Hf3": [5.05, 9.75, 4.28], "Hf4": [5.68, 4.62, 1.51], "Hf5": [9.13, 2.59, 6.93], "Hf6": [9.93, 0.0, 9.22], "Hf7": [9.82, 0.9, 3.98], "Hf8": [9.76, 9.43, 1.29], "Hf9": [4.0, 7.22, 2.78], "Hf10": [4.37, 0.43, 7.4], "Hf11": [1.1, 4.89, 3.71], "Hf12": [6.21, 9.71, 9.57], "Hf13": [2.88, 9.16, 7.96], "Hf14": [6.88, 1.65, 9.15], "Hf15": [8.8, 4.62, 2.67], "Hf16": [0.75, 5.02, 8.54], "Hf17": [2.84, 2.95, 1.49], "Hf18": [4.22, 3.53, 9.6], "Hf19": [8.93, 1.56, 1.19], "Hf20": [5.09, 0.73, 1.25], "Hf21": [7.72, 10.66, 6.11], "Hf22": [0.79, 6.07, 0.69], "Hf23": [3.02, 6.62, 5.92], "Hf24": [1.5, 8.84, 3.81], "Hf25": [3.48, 6.77, 10.52], "Hf26": [1.32, 0.41, 6.57], "Hf27": [8.81, 7.66, 9.38], "Hf28": [3.44, 3.35, 5.3], "Hf29": [6.67, 1.88, 3.67], "Hf30": [6.2, 4.93, 4.94], "Hf31": [9.03, 5.56, 6.01], "Hf32": [1.25, 0.03, 1.23], "Hf33": [10.7, 8.42, 6.75], "Hf34": [1.67, 1.64, 9.66], "Hf35": [5.88, 6.75, 8.15], "O36": [5.63, 9.95, 0.49], "O37": [5.1, 6.67, 1.01], "O38": [7.47, 6.11, 9.5], "O39": [10.81, 1.42, 2.28], "O40": [2.19, 3.48, 8.79], "O41": [7.95, 0.95, 5.09], "O42": [9.07, 11.05, 2.36], "O43": [10.54, 1.93, 5.62], "O44": [8.76, 2.49, 3.21], "O45": [7.03, 6.04, 6.59], "O46": [2.13, 6.72, 3.82], "O47": [0.91, 9.97, 7.49], "O48": [4.83, 2.74, 2.04], "O49": [7.5, 5.55, 1.09], "O50": [7.88, 6.13, 4.14], "O51": [3.53, 10.28, 5.97], "O52": [2.49, 0.38, 8.3], "O53": [5.38, 7.78, 9.98], "O54": [5.5, 0.1, 5.78], "O55": [1.67, 4.58, 1.75], "O56": [1.22, 2.21, 0.44], "O57": [6.34, -0.13, 8.14], "O58": [2.55, 7.16, 1.2], "O59": [5.06, 2.26, 8.2], "O60": [8.18, 8.28, 2.1], "O61": [4.12, 7.58, 7.42], "O62": [6.98, 1.55, 1.65], "O63": [10.22, 4.3, 7.11], "O64": [2.44, 3.2, 3.6], "O65": [2.91, 1.73, 6.24], "O66": [9.73, 9.28, 8.5], "O67": [1.78, 5.71, 10.11], "O68": [10.23, 11.03, 0.0], "O69": [3.05, 0.75, 1.72], "O70": [9.72, 6.76, 7.74], "O71": [7.91, 3.78, 5.74], "O72": [10.1, 5.19, 10.02], "O73": [3.5, 1.85, 10.62], "O74": [8.49, 0.78, 7.7], "O75": [9.36, 9.54, 5.64], "O76": [4.84, 5.41, 3.28], "O77": [4.58, 10.01, 8.48], "O78": [1.73, 8.3, 5.84], "O79": [1.09, 10.66, 4.57], "O80": [3.34, 9.27, 3.18], "O81": [6.86, 3.97, 3.11], "O82": [3.91, 4.5, 0.41], "O83": [5.89, 0.49, 10.49], "O84": [5.64, 8.46, 2.71], "O85": [1.08, 9.51, 1.84], "O86": [5.39, 2.95, 4.89], "O87": [10.1, 4.61, 4.29], "O88": [6.19, 3.38, 10.49], "O89": [7.15, 8.39, 8.21], "O90": [10.33, 7.99, -0.09], "O91": [2.65, 8.36, 9.71], "O92": [4.42, 7.64, 4.81], "O93": [6.98, 9.12, 4.89], "O94": [10.78, 1.75, 8.21], "O95": [1.06, -0.29, 10.27], "O96": [4.49, 5.06, 6.08], "O97": [8.91, 12.51, 9.95], "O98": [8.02, 9.16, -0.31], "O99": [4.52, 5.47, 9.13], "O100": [-0.42, 8.39, 3.39], "O101": [1.52, 6.6, 7.56], "O102": [5.43, 0.21, 3.24], "O103": [2.0, 4.79, 5.6], "O104": [8.94, 3.34, 11.97], "O105": [10.29, 6.02, 2.15], "O106": [8.04, 3.32, 8.59], "O107": [10.03, 7.14, 5.25], "Zr108": [8.58, 8.11, 4.08]}}, "gap_in_hse06_ev": 5.55, "gap_in_r2scan_ev": 4.42, "levels": [{"charges": "+1/0", "above_valence_edge_in_hse06_ev": 1.01, "below_conduction_edge_in_hse06_ev": 4.54, "above_valence_edge_in_r2scan_ev": 0.32, "notes_on_hse06": ["Here a carrier lies mainly on the film's atoms beyond the defect's first neighbours at charge +1, in a trap that the film has anyway or that the defect made."]}, {"charges": "0/−1", "above_valence_edge_in_hse06_ev": 4.96, "below_conduction_edge_in_hse06_ev": 0.59, "above_valence_edge_in_r2scan_ev": 4.11}], "vertical_levels": [{"from_charge": "−1", "to_charge": "0", "above_valence_edge_in_hse06_ev": 3.79, "below_conduction_edge_in_hse06_ev": 1.76}], "states_in_hse06": [{"charge": "+1", "unpaired_electrons": 1, "carriers": "some trapped elsewhere in the film", "lowest_of_the_charges_tried_at_fermi_levels": "below 1.01 eV", "formation_energy_in_r2scan_ev": -0.17, "correction_included_in_hse06_ev": 0.01, "bonds_of_the_added_Zr": "O at 2.03, O at 2.05, O at 2.07, O at 2.11, O at 2.11, O at 2.25 Å", "atoms_with_most_spin": [{"atom": "O92", "spin": 0.69, "from_the_added_atom_angstrom": 4.3, "bonds": "Hf at 2.18, Hf at 2.23, Hf at 2.29 Å"}, {"atom": "O80", "spin": 0.3, "from_the_added_atom_angstrom": 5.4, "bonds": "Hf at 2.01, Hf at 2.12, Hf at 2.16 Å"}], "other_minima": [{"uncorrected_energy_over_this_in_hse06_ev": 0.44, "unpaired_electrons": 1}, {"uncorrected_energy_over_this_in_hse06_ev": 0.67, "unpaired_electrons": 1}], "unpaired_electrons_tried_in_either_method": [1], "starts": {"HSE06": 3, "r²SCAN": 8}, "largest_force_ev_per_angstrom": 0.05, "relaxed_positions_of_atoms_that_moved_over_0.15_angstrom": {"Hf3": [5.11, 9.88, 4.22], "Hf23": [2.9, 6.54, 5.97], "O80": [3.33, 9.17, 3.31], "O92": [4.28, 7.82, 4.78]}}, {"charge": "0", "unpaired_electrons": 0, "lowest_of_the_charges_tried_at_fermi_levels": "above 1.01 eV and below 4.96 eV", "formation_energy_in_r2scan_ev": 0.15, "bonds_of_the_added_Zr": "O at 2.03, O at 2.05, O at 2.06, O at 2.10, O at 2.13, O at 2.25 Å", "unpaired_electrons_tried_in_either_method": [0], "starts": {"HSE06": 1, "r²SCAN": 8}, "largest_force_ev_per_angstrom": 0.038}, {"charge": "−1", "unpaired_electrons": 1, "carriers": "on or beside the defect", "lowest_of_the_charges_tried_at_fermi_levels": "above 4.96 eV", "formation_energy_in_r2scan_ev": 4.26, "correction_included_in_hse06_ev": 0.17, "bonds_of_the_added_Zr": "O at 2.08, O at 2.10, O at 2.12, O at 2.15, O at 2.19, O at 2.21 Å", "atoms_with_most_spin": [{"atom": "Zr108", "spin": 0.34}, {"atom": "Hf31", "spin": 0.26, "from_the_added_atom_angstrom": 3.0, "bonds": "O at 2.07, O at 2.13, O at 2.18, O at 2.18, O at 2.19, O at 2.26, O at 2.28 Å"}], "unpaired_electrons_tried_in_either_method": [1], "starts": {"HSE06": 1, "r²SCAN": 7}, "largest_force_ev_per_angstrom": 0.039, "relaxed_positions_of_atoms_that_moved_over_0.15_angstrom": {"O107": [10.29, 7.05, 5.16]}}]}